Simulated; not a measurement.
{"material": "amorphous SiO₂/largely crystalline HfO₂ with an oxide layer of 50% Mg and 50% Sr", "family": "dipole layers between amorphous silica and largely crystalline hafnia", "design": {"dopant": "Mg", "codopant": "Sr", "share": 50}, "added_cations_1e14_per_cm2": {"Mg": 3.63, "Sr": 3.63}, "method": "Learned potentials made this structure. NEP89 quenched the two films, and PET-MAD relaxed them, and then, with every mass set to 25 u, melted the middle of the stack at 5000 K, held it at 3200 K for 4.5 ps, cooled it to 1400 K in 9 ps and then to 100 K, and relaxed it. r²SCAN at 500 eV (PAW, Γ point, dipole correction) then relaxed it for up to 12 steps, towards 0.12 eV/Å. Atoms tagged 0 stayed where the potentials put them, and those tagged 2 moved as one body. The undoped stacks' and crystalline oxides' values were calculated beforehand in the DFT code, with the same PAW files. A threshold shift is the vacuum step of a blank, which is the same stack with a layer of HfO₂, less this stack's.", "check_against_measurements": "This method missed its check: for six elements, differences between mean shifts were 0.32 V off, where 0.25 was allowed and predicting no change gives 0.44. That supports a large change's direction, and not its size. The other quantities are unchecked. Measured with Sr alone, in other stacks: the most negative of five caps of unknown dose (Kirsch et al., Applied Physics Letters, 2008), whose shifts were 0.25 to 0.6 V in size (Sivasubramani et al., VLSI Symposium 2007).", "limits": "There is no silicon channel, gate metal or fixed charge, and the layer was put at the interface by hand. The potentials have no explicit long-range electrostatics. PET-MAD's energies favour large dipoles more than r²SCAN's do, so it probably exaggerates differences between layers. The slab's free faces can set its gap. The melt's height is fixed by an assumed volume for each oxide, which the added thickness mostly repeats.", "note": "This is one small glass. Its step scatters from glass to glass by 0.6 to 1.2 V, depending on the layer, so only the mean of many is a prediction. A state's shares are as the DFT code divides it among the atoms, and another division would give other shares.", "zero_of_the_shifts": "The blank only adds HfO₂ to HfO₂, which should shift nothing, yet its vacuum step lies 0.26 ± 0.05 V from that of the stack with no layer, for an unknown cause. So the zero of these shifts is unsure by about that much, and those from the blank were mostly more negative than the measured ones.", "threshold_shift_of_all_cells_V": {"mean": -0.717, "standard_error": 0.08, "cells": 128, "mean_from_the_stack_with_no_layer": -0.452}, "r2SCAN": {"vacuum_step_hafnia_less_silica_eV": -1.658, "slab_gap_eV": 4.081, "highest_filled_state_shares": {"O": 0.95, "Si": 0.03, "Hf": 0.0, "Mg": 0.02, "Sr": 0.0}, "lowest_empty_state_shares": {"O": 0.44, "Si": 0.01, "Hf": 0.53, "Mg": 0.0, "Sr": 0.02}, "threshold_shift_V": -0.266, "largest_force_left_eV_per_angstrom": 0.119, "dopants": {"Mg": {"effective_coordination_number": 4.17, "oxygen_bond_angstrom": 2.009, "share_of_its_oxygens_on_Si": 0.62, "share_of_its_oxygens_on_Hf": 0.38}, "Sr": {"effective_coordination_number": 4.95, "oxygen_bond_angstrom": 2.536, "share_of_its_oxygens_on_Si": 0.44, "share_of_its_oxygens_on_Hf": 0.61}}, "Si_O_Si_bridges": 41, "oxygens_on_one_Si": 15, "O_O_bonds": 0}, "structure_from_the_learned_potentials": {"cell_angstrom": [10.5, 10.5, 28.0], "elements": "O O O O O Si O Si O O O O Si O Si O Si O Si O O O O Si O Si Si Si O Si O O O Si O Si Si O Si Si O O Si O O Si O Si O O O O O O O Si Si O O O O Si O O O O O O Si O O Si O O O O Hf O Hf Hf Hf Hf O O O O O O O Hf O O O O O O Hf O Hf Hf O O O O O O Hf O O O O Hf O Hf O O O Hf O Hf O O O O Hf O O O O O Hf Hf Hf O O Hf Hf O O Hf O Hf Hf Hf O Mg O O O Mg O Sr Sr Sr Mg O O Mg Sr O", "tags": "1110100010101001100111111110100100011111110100100011001110100000010000101121112222212122212111212212111121221121212122222211221222121111121121121111111111111111", "positions_angstrom": [[5.625, 1.686, 9.872], [2.052, 7.96, 9.746], [5.351, 6.835, 10.418], [7.817, 4.798, 7.767], [0.682, 4.011, 11.813], [1.522, 1.25, 6.016], [5.402, 3.393, 7.51], [4.64, 0.647, 6.147], [3.638, 1.238, 17.38], [2.52, 8.545, 5.196], [3.941, 4.713, 9.532], [1.077, 5.396, 6.497], [4.97, 0.138, 9.36], [9.558, 6.74, 7.728], [8.636, 4.002, 6.611], [9.345, 1.13, 9.104], [1.034, 8.05, 11.032], [3.071, 0.876, 5.902], [10.462, 2.067, 8.37], [1.703, 9.032, 12.124], [9.998, 8.668, 10.765], [7.554, 6.964, 9.17], [9.61, 9.332, 16.356], [10.207, 5.309, 11.479], [10.176, 1.588, 11.601], [8.771, 9.086, 11.735], [6.271, 2.639, 11.012], [1.106, 8.886, 5.914], [5.512, 6.275, 15.171], [4.436, 5.568, 5.515], [0.708, 10.421, 5.453], [0.785, 2.774, 9.579], [4.964, 9.688, 5.514], [10.241, 6.297, 6.309], [1.336, 2.779, 5.411], [5.005, 9.325, 14.541], [4.718, 5.378, 10.794], [7.889, 2.639, 10.739], [2.234, 1.444, 18.112], [8.894, 1.39, 10.642], [3.797, 5.659, 12.07], [9.462, 5.26, 9.986], [2.011, 4.146, 6.043], [8.146, 0.077, 11.284], [1.316, 8.785, 7.54], [4.153, 4.334, 7.995], [2.264, 1.774, 11.711], [5.995, 3.208, 5.986], [0.04, 7.7, 5.531], [4.352, 5.691, 7.136], [0.789, 6.537, 11.508], [4.681, 10.305, 11.053], [7.597, 3.036, 5.88], [9.241, 5.176, 5.641], [3.23, 10.146, 9.168], [0.955, 2.544, 11.183], [6.511, 7.878, 9.967], [9.753, 3.099, 7.352], [7.337, 8.274, 11.399], [5.626, 4.54, 5.121], [3.855, 8.33, 7.435], [4.02, 8.399, 5.805], [4.667, 7.1, 5.069], [5.421, 1.825, 5.382], [1.115, 1.322, 7.561], [6.026, 9.256, 9.256], [2.792, 3.655, 7.396], [5.012, 0.698, 7.732], [2.661, 8.774, 8.457], [3.067, 4.83, 5.001], [5.84, 4.212, 11.111], [8.626, 5.834, 8.697], [2.161, 5.606, 19.195], [5.356, 3.041, 18.687], [2.186, 1.998, 22.998], [8.74, 6.709, 15.531], [5.625, 7.082, 17.101], [3.653, 10.218, 14.449], [7.436, 8.396, 22.571], [2.184, 5.809, 21.476], [0.436, 8.397, 22.573], [0.436, 3.145, 22.573], [7.436, 6.923, 21.183], [9.226, 0.463, 19.133], [0.435, 9.647, 20.988], [8.741, 1.437, 15.178], [0.436, 1.674, 21.183], [5.687, 7.251, 22.997], [0.436, 4.397, 20.99], [3.853, 6.287, 13.974], [9.184, 9.69, 22.944], [4.028, 4.307, 14.447], [2.126, 3.031, 18.602], [7.613, 2.535, 17.911], [9.185, 1.998, 22.997], [6.788, 5.18, 17.128], [3.936, 8.396, 22.574], [7.435, 1.673, 21.183], [2.405, 6.784, 17.304], [5.685, 5.809, 21.475], [9.407, 8.419, 19.067], [0.837, 0.87, 17.369], [5.601, 5.552, 19.37], [2.451, 7.007, 15.242], [2.185, 7.249, 22.999], [7.334, 7.836, 17.849], [5.685, 0.56, 21.472], [9.186, 7.249, 22.998], [5.926, 0.218, 19.285], [1.179, 8.356, 17.596], [3.934, 4.395, 20.992], [9.172, 1.462, 17.121], [7.435, 9.646, 20.987], [0.432, 9.74, 18.824], [3.934, 9.646, 20.99], [3.964, 5.2, 17.109], [2.183, 9.691, 22.947], [2.185, 0.56, 21.474], [0.436, 6.924, 21.184], [9.186, 0.561, 21.472], [5.686, 2.0, 22.998], [5.685, 4.441, 22.949], [6.082, 1.943, 12.494], [9.072, 5.218, 19.234], [7.436, 3.145, 22.573], [3.936, 1.673, 21.184], [5.631, 2.182, 15.688], [3.935, 6.922, 21.187], [7.433, 4.396, 20.99], [2.183, 4.44, 22.95], [9.442, 7.494, 17.148], [9.186, 5.81, 21.474], [7.219, 4.289, 18.84], [10.074, 3.27, 17.308], [4.824, 8.05, 13.502], [5.7, 1.352, 17.609], [3.891, 4.359, 18.909], [9.185, 4.439, 22.946], [3.982, 7.682, 17.983], [5.658, 4.238, 15.659], [5.686, 9.691, 22.946], [0.375, 4.468, 18.678], [7.604, 9.563, 18.863], [3.936, 3.145, 22.574], [7.385, 0.134, 17.123], [7.077, 2.054, 14.265], [7.184, 4.044, 14.464], [6.38, 10.172, 14.044], [2.092, 0.41, 19.384], [8.183, 9.918, 15.059], [9.202, 5.442, 12.699], [9.506, 4.498, 15.029], [7.388, 6.718, 13.532], [1.326, 9.202, 14.63], [6.236, 10.428, 12.102], [8.99, 9.023, 13.317], [0.405, 5.878, 17.231], [2.795, 10.393, 11.197], [3.813, 2.032, 13.676], [5.452, 8.782, 16.004]]}, "structure_after_r2SCAN": {"cell_angstrom": [10.5, 10.5, 28.0], "elements": "O O O O O Si O Si O O O O Si O Si O Si O Si O O O O Si O Si Si Si O Si O O O Si O Si Si O Si Si O O Si O O Si O Si O O O O O O O Si Si O O O O Si O O O O O O Si O O Si O O O O Hf O Hf Hf Hf Hf O O O O O O O Hf O O O O O O Hf O Hf Hf O O O O O O Hf O O O O Hf O Hf O O O Hf O Hf O O O O Hf O O O O O Hf Hf Hf O O Hf Hf O O Hf O Hf Hf Hf O Mg O O O Mg O Sr Sr Sr Mg O O Mg Sr O", "tags": "1110100010101001100111111110100100011111110100100011001110100000010000101121112222212122212111212212111121221121212122222211221222121111121121121111111111111111", "positions_angstrom": [[5.632, 1.679, 9.819], [2.063, 7.936, 9.731], [5.365, 6.775, 10.432], [7.817, 4.798, 7.767], [0.599, 3.989, 11.842], [1.522, 1.25, 6.016], [5.402, 3.393, 7.51], [4.64, 0.647, 6.147], [3.376, 1.088, 17.034], [2.52, 8.545, 5.196], [3.93, 4.662, 9.522], [1.077, 5.396, 6.497], [4.927, 0.153, 9.345], [9.558, 6.74, 7.728], [8.636, 4.002, 6.611], [9.367, 1.09, 9.078], [0.992, 8.012, 10.974], [3.071, 0.876, 5.902], [10.462, 2.067, 8.37], [1.593, 9.039, 12.051], [9.942, 8.572, 10.677], [7.543, 6.962, 9.153], [9.28, 9.349, 16.56], [10.176, 5.309, 11.456], [10.157, 1.558, 11.577], [8.761, 9.038, 11.683], [6.292, 2.605, 10.96], [1.106, 8.886, 5.914], [5.298, 6.14, 14.982], [4.436, 5.568, 5.515], [0.708, 10.421, 5.453], [0.742, 2.815, 9.574], [4.964, 9.688, 5.514], [10.241, 6.297, 6.309], [1.336, 2.779, 5.411], [4.797, 9.136, 14.337], [4.712, 5.318, 10.762], [7.907, 2.619, 10.686], [1.972, 1.284, 17.77], [8.89, 1.352, 10.605], [3.688, 5.55, 11.944], [9.457, 5.244, 9.965], [2.011, 4.146, 6.043], [8.149, 0.029, 11.218], [1.316, 8.785, 7.54], [4.153, 4.334, 7.995], [2.219, 1.76, 11.635], [5.995, 3.208, 5.986], [0.04, 7.7, 5.531], [4.352, 5.691, 7.136], [0.794, 6.502, 11.485], [4.607, 10.362, 11.031], [7.597, 3.036, 5.88], [9.241, 5.176, 5.641], [3.197, 10.162, 9.135], [0.91, 2.547, 11.166], [6.483, 7.852, 9.947], [9.753, 3.099, 7.352], [7.299, 8.264, 11.374], [5.626, 4.54, 5.121], [3.855, 8.33, 7.435], [4.02, 8.399, 5.805], [4.667, 7.1, 5.069], [5.421, 1.825, 5.382], [1.115, 1.322, 7.561], [5.966, 9.236, 9.283], [2.792, 3.655, 7.396], [5.012, 0.698, 7.732], [2.661, 8.774, 8.457], [3.067, 4.83, 5.001], [5.854, 4.179, 11.1], [8.626, 5.834, 8.697], [1.876, 5.435, 18.888], [5.092, 2.924, 18.315], [1.898, 1.859, 22.669], [8.519, 6.858, 15.33], [5.327, 6.923, 16.926], [3.481, 10.076, 14.231], [7.147, 8.257, 22.242], [1.896, 5.67, 21.146], [0.147, 8.258, 22.244], [0.148, 3.006, 22.244], [7.148, 6.784, 20.854], [8.944, 0.359, 18.866], [0.146, 9.508, 20.66], [8.599, 1.204, 14.92], [0.148, 1.535, 20.854], [5.398, 7.112, 22.668], [0.148, 4.258, 20.661], [3.619, 6.138, 13.83], [8.895, 9.551, 22.615], [3.865, 4.149, 14.249], [1.874, 2.867, 18.276], [7.36, 2.393, 17.609], [8.896, 1.859, 22.668], [6.612, 5.087, 16.877], [3.648, 8.256, 22.245], [7.146, 1.534, 20.854], [2.121, 6.612, 17.048], [5.396, 5.67, 21.146], [9.11, 8.276, 18.937], [0.614, 0.729, 16.978], [5.312, 5.418, 19.04], [2.148, 6.855, 15.005], [1.897, 7.11, 22.67], [7.04, 7.672, 17.676], [5.396, 0.421, 21.143], [8.897, 7.11, 22.669], [5.654, 0.098, 18.975], [0.82, 8.11, 17.348], [3.645, 4.256, 20.663], [8.928, 1.277, 16.855], [7.146, 9.507, 20.658], [0.105, 9.598, 18.477], [3.645, 9.506, 20.661], [3.714, 5.092, 16.831], [1.894, 9.552, 22.618], [1.896, 0.421, 21.144], [0.147, 6.784, 20.855], [8.897, 0.422, 21.143], [5.397, 1.861, 22.669], [5.396, 4.302, 22.62], [6.106, 1.848, 12.4], [8.801, 5.136, 18.899], [7.147, 3.006, 22.244], [3.647, 1.534, 20.855], [5.496, 2.065, 15.396], [3.647, 6.783, 20.858], [7.145, 4.257, 20.661], [1.894, 4.301, 22.621], [9.165, 7.284, 17.094], [8.897, 5.671, 21.145], [6.954, 4.127, 18.545], [9.822, 3.092, 17.062], [4.583, 7.867, 13.312], [5.43, 1.197, 17.289], [3.612, 4.195, 18.601], [8.896, 4.3, 22.617], [3.644, 7.55, 17.745], [5.503, 4.117, 15.43], [5.397, 9.552, 22.617], [0.106, 4.283, 18.407], [7.345, 9.45, 18.55], [3.647, 3.006, 22.245], [7.062, 0.007, 16.799], [7.054, 2.033, 14.107], [7.088, 4.009, 14.292], [6.223, 9.882, 13.871], [1.784, 0.263, 19.041], [7.971, 9.703, 14.944], [9.132, 5.498, 12.629], [9.406, 4.573, 14.892], [7.141, 6.588, 13.341], [1.119, 9.146, 14.487], [6.223, 10.332, 11.988], [9.025, 8.994, 13.254], [0.106, 5.665, 16.934], [2.72, 10.368, 11.163], [3.79, 1.858, 13.507], [5.152, 8.61, 15.832]]}, "run_times": ["melt and quench of 2 cells with the learned potential PET-MAD, 64 runs (160 atoms): 1,977 to 6,755 s each on 4 vCPUs (AMD EPYC, Intel Xeon).", "r²SCAN relaxation, 128 runs (160 atoms): 87 to 1,146 s each on 16 vCPUs (AMD EPYC, Intel Xeon).", "HSE06 single point, 4 runs (160 atoms): 406 to 487 s each on 16 vCPUs (AMD EPYC)."]}